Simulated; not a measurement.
{"formula": "BaCr3(BO3)4", "space_group": "R32", "property": "magnetic ground state among collinear orders", "method": {"name": "r²SCAN+U (U = 1 eV on Cr)", "program": "dft", "known_error": "On oxides and halides with a U in our tests, it told rightly whether a magnet has a net moment or is an antiferromagnet in 158 of 184, missed measured ordered moments by 0.3 μB on average, and gave an order to 10 of 11 that really have none. Its competing phases and elements may have used any of our builds. Put on one zero, their energies agreed within 0.13 meV per atom in nine of ten, but about one magnetic run in fifty ended in another state."}, "notes": ["The moments are spins alone, and a site's is that within a sphere whose radius is about 0.4 of its atom's shortest bond.", "A label such as O2 counts that element's sites, in the structure's order.", "The polarisation is averaged over about 0.1 eV."], "caution": "Some of these results are doubtful; see the notes after them.", "structure": {"cell": {"a": 9.566, "c": 7.734}, "sites": [["Ba", "3a", 0, 0, 0], ["Cr", "9d", 0.5563, 0, 0], ["B", "3b", 0, 0, 0.5], ["B", "9e", 0.4394, 0, 0.5], ["O", "9e", 0.5862, 0, 0.5], ["O", "9e", 0.8542, 0, 0.5], ["O", "18f", 0.0298, 0.2234, 0.2064]], "relaxed_in": "r²SCAN+U (U = 1 eV on Cr)", "starting_structure": "a calculated one from the Alexandria database"}, "values": {"magnetic_order": "ferromagnetic", "kind_of_order_is_decided_in_this_method": true, "net_moment_μB_per_formula_unit": 8.0, "magnetisation_T": 0.46, "site_moments_μB": {"Cr": 2.22, "O2": -0.03}, "spin_polarisation_at_fermi_level_percent": 100, "whole_band_gap_of_the_insulating_spin_eV": 4.07, "list_of_orders": [{"order": "parallel spins", "energy_meV_per_magnetic_atom": 0}, {"order": "spins opposed in 1/6 of the Cr–Cr pairs at 3.16 Å and 1/6 at 4.51 Å", "energy_meV_per_magnetic_atom": 13.8}, {"order": "spins opposed in 2/3 of the Cr–Cr pairs at 3.16 Å and none at 4.51 Å", "energy_meV_per_magnetic_atom": 22}, {"order": "spins opposed in 1/3 of the Cr–Cr pairs at 3.16 Å and 1/3 at 4.51 Å", "energy_meV_per_magnetic_atom": 25}, {"order": "spins opposed in all of the Cr–Cr pairs at 3.16 Å and 1/3 at 4.51 Å", "energy_meV_per_magnetic_atom": 42}]}, "ground_state": {"method": "r²SCAN+U", "program": "dft", "energy_above_hull_meV_per_atom": 92}, "notes_on_the_results": {"notes": ["By their coarse meshes of k-points, the list's energies can be several meV off.", "This is the lowest state found from 11 collinear starts. The list's distances and energies, per Cr, are from rougher runs with fewer k-points, on the structure relaxed from parallel spins. With the two compared states relaxed and with the full k-points, the best other state of short period (spins opposed in 2/3 of the pairs at 3.16 Å and none at 4.51 Å) lies 18.6 meV per Cr higher. An order that turns over less often, as with two layers up and two down, or unevenly, as with one spin in four, lies closer to parallel spins, at +12.4 meV per Cr with the full k-points, but isn't counted as the best other state. The list leaves out further states, from +30 up.", "The electrons with a U may settle in several states, and this is the lowest that a search found in this cell.", "The ground state's Fermi level lies about 0.3 eV below a gap of about 2.5 eV, with 1 hole between them for every 20 atoms. A functional without exact exchange, or a high symmetry, can spread out a carrier that the real crystal traps. It is a half-metal, with its gap in the minority spin.", "The crystal comes out as a metal with its U, which suits insulators: a U favours moments, and an order of charges or orbitals that would open a gap can be missed."]}}